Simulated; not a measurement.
{"material": "amorphous SiO₂/largely crystalline HfO₂ with an oxide layer of V, at 10.9×10¹⁴ cations/cm²", "family": "thinner and thicker dipole layers between amorphous silica and largely crystalline hafnia", "design": {"dopant": "V", "codopant": null, "share": 50, "cations": 12}, "added_cations_1e14_per_cm2": {"V": 10.88}, "method": "Learned potentials made this structure. NEP89 quenched the two films, and PET-MAD relaxed them, and then, with every mass set to 25 u, melted the middle of the stack at 5000 K, held it at 3200 K for 4.5 ps, cooled it to 1400 K in 9 ps and then to 100 K, and relaxed it. r²SCAN at 500 eV (PAW, Γ point, dipole correction) then relaxed it for up to 12 steps, towards 0.12 eV/Å. Atoms tagged 0 stayed where the potentials put them, and those tagged 2 moved as one body. The undoped stacks' and crystalline oxides' values were calculated beforehand in the DFT code, with the same PAW files. A threshold shift is the vacuum step of a blank, which is the same stack with a layer of HfO₂, less this stack's. Each film's order is measured by the strongest Bragg peak of its outermost 12 cations, which is 1 in a perfect crystal. With only that many atoms, even a glass has a sizeable peak by chance. They are mostly atoms that are held during the melt, so either film can be less ordered nearer the layer. A cell counts only if a chain of bonds to oxygen joins the silica to the hafnia. By our own rule, a bond is within 1.25 times the sum of two covalent radii, or 3.1 Å for Ag, Cd, Hg, Tl, Pb, Bi and Po. This test wasn't applied to the blank's cells, or to those of the check against measurements. The blank's layer has as many cations as this one. What HSE06 adds to the blank is taken from a blank with eight.", "check_against_measurements": "At this dose the method failed its check. With La, Al and Y, mean shifts from the blank were 0.37 V off, where predicting no shift gives 0.29, though the three came out in the measured order. From the stack with no layer, which wasn't the check's zero, they were 0.20 V off. The measured values were interpolated or scaled from other doses, and the other elements and quantities are unchecked at this one. No measured shift was compared for V.", "limits": "There is no silicon channel, gate metal or fixed charge, and the layer was put at the interface by hand. The potentials have no explicit long-range electrostatics. PET-MAD's energies favour large dipoles more than r²SCAN's do, so it probably exaggerates differences between layers. The slab's free faces can set its gap. The melt's height is fixed by an assumed volume for each oxide, which the added thickness mostly repeats.", "zero_of_the_shifts": "The blank only adds HfO₂ to HfO₂, which should shift nothing, yet its vacuum step lies 0.41 ± 0.05 V from that of the stack with no layer, for an unknown cause. So the zero of these shifts is unsure by about that much, and those from the blank were mostly more negative than the measured ones.", "threshold_shift_of_all_cells_V": {"mean": -0.652, "standard_error": 0.079, "cells": 111, "mean_from_the_stack_with_no_layer": -0.259}, "left_out_of_the_mean_because": "the gap was under 0.2 eV", "r2SCAN": {"vacuum_step_hafnia_less_silica_eV": -3.453, "slab_gap_eV": 0.047, "highest_filled_state_shares": {"O": 0.95, "Si": 0.04, "Hf": 0.0, "V": 0.01}, "lowest_empty_state_shares": {"O": 0.25, "Si": 0.0, "Hf": 0.02, "V": 0.73}, "threshold_shift_V": 1.736, "largest_force_left_eV_per_angstrom": 0.115, "dopants": {"V": {"effective_coordination_number": 3.61, "oxygen_bond_angstrom": 1.708, "share_of_its_oxygens_on_Si": 0.14, "share_of_its_oxygens_on_Hf": 0.29}}, "strongest_Bragg_peak_of_the_outermost": {"Hf": 1.0, "Si": 0.72}, "fewest_bonds_to_cut_to_part_the_films": 4, "Si_O_Si_bridges": 46, "oxygens_on_one_Si": 5, "O_O_bonds": 0}, "structure_from_the_learned_potentials": {"cell_angstrom": [10.5, 10.5, 32.0], "elements": "O O Si O O O O O O Si Si Si Si O O Si O Si O O O Si Si O O Si O O Si O O O O Si O Si Si O O Si O O O O O O O O Si O O O Si O O O O Si Si Si Si O Si Si O O O O O Si O O Hf O O Hf O Hf Hf O O O Hf Hf O O Hf O Hf O Hf O O O Hf O Hf O O O O O Hf O O O O O O O O O O O O O O O O Hf O O Hf Hf O O O Hf O O Hf Hf O O O Hf O O Hf Hf O Hf Hf Hf O O V O O V O O O V O O O O O O O O V O O O V O V V O O V O V O V O O O V O O O V O", "tags": "110010010100100011101110111010101001111001101001011001010110000100111010212121212121211122222212111112212222111211112111111211222211222212212122111111111111111111111111111111111111111111", "positions_angstrom": [[4.781, 6.2, 17.028], [4.532, 8.504, 10.115], [0.344, 5.976, 6.391], [9.718, 9.804, 5.58], [4.325, 5.273, 10.403], [4.152, 6.838, 8.078], [7.251, 0.693, 5.464], [8.756, 4.045, 11.752], [0.529, 8.757, 7.698], [7.211, 10.306, 11.467], [0.458, 9.596, 9.07], [3.5, 6.407, 6.651], [6.135, 6.367, 13.144], [6.832, 5.11, 6.941], [0.654, 3.058, 8.123], [5.507, 4.121, 6.809], [6.928, 10.277, 9.901], [9.444, 8.198, 11.289], [8.075, 5.72, 9.294], [6.113, 8.684, 8.084], [2.724, 4.629, 12.459], [5.268, 4.005, 9.924], [7.97, 5.32, 10.902], [4.323, 5.068, 6.194], [0.375, 8.425, 12.116], [1.853, 8.362, 11.44], [4.63, 2.784, 10.759], [5.189, 3.599, 8.318], [0.675, 2.09, 9.43], [5.562, 2.706, 5.937], [6.865, 6.198, 11.767], [8.28, 10.356, 7.667], [3.79, 0.421, 10.587], [6.818, 10.139, 8.35], [4.544, 0.043, 5.548], [2.758, 3.357, 13.423], [3.53, 5.831, 11.695], [5.733, 9.92, 12.107], [9.666, 9.02, 9.87], [5.759, 1.071, 6.101], [3.595, 9.379, 7.698], [6.997, 4.334, 18.19], [2.108, 2.366, 10.085], [9.48, 6.137, 7.321], [2.355, 6.834, 11.249], [8.721, 3.647, 7.671], [3.735, 7.748, 5.689], [1.712, 9.121, 10.002], [0.486, 8.895, 6.064], [10.05, 2.152, 10.601], [9.174, 6.618, 11.254], [1.92, 6.02, 6.869], [4.563, 8.34, 8.502], [7.745, 1.332, 11.641], [1.916, 9.595, 5.619], [6.758, 4.138, 10.43], [0.292, 7.362, 5.495], [4.339, 9.598, 11.31], [3.342, 1.892, 10.994], [8.717, 0.44, 6.196], [3.476, 9.358, 6.07], [0.119, 4.393, 5.912], [10.071, 3.192, 6.906], [8.947, 2.431, 11.791], [9.642, 1.796, 6.194], [0.574, 0.648, 8.694], [3.093, 9.088, 12.242], [1.466, 3.267, 14.436], [2.881, 2.0, 12.562], [8.234, 5.179, 7.808], [8.247, 9.144, 11.935], [5.866, 0.78, 7.697], [6.557, 5.925, 25.009], [2.99, 3.157, 22.622], [4.808, 7.039, 24.718], [1.342, 4.46, 22.37], [6.555, 4.552, 26.482], [4.806, 4.287, 22.442], [1.309, 3.262, 26.11], [4.852, 0.349, 20.736], [3.059, 4.553, 26.48], [6.588, 8.383, 22.653], [8.308, 8.512, 26.105], [4.827, 9.512, 22.421], [1.31, 9.767, 24.523], [8.028, 0.293, 20.95], [6.498, 1.752, 21.377], [6.537, 3.152, 22.806], [3.056, 5.925, 25.007], [3.057, 9.802, 26.481], [10.058, 0.679, 25.005], [10.058, 4.555, 26.482], [3.058, 2.112, 26.536], [6.558, 7.362, 26.534], [1.339, 9.614, 22.43], [1.309, 4.516, 24.526], [8.335, 4.275, 22.411], [1.343, 6.146, 21.165], [7.981, 1.442, 15.685], [3.193, 0.45, 22.782], [5.078, 0.916, 18.037], [8.306, 4.517, 24.527], [8.308, 3.261, 26.109], [1.845, 8.858, 20.369], [10.058, 2.114, 26.534], [3.057, 7.361, 26.532], [4.808, 1.79, 24.719], [10.058, 7.365, 26.533], [10.017, 10.348, 19.696], [10.363, 4.915, 19.494], [2.739, 0.662, 19.208], [8.306, 9.766, 24.521], [6.639, 9.091, 16.116], [2.675, 1.589, 16.166], [3.01, 8.405, 22.641], [3.131, 5.671, 22.88], [8.307, 7.041, 24.718], [4.83, 5.671, 20.984], [6.578, 5.668, 22.862], [8.395, 9.352, 22.385], [10.264, 3.138, 22.287], [6.412, 0.435, 22.899], [9.773, 1.534, 21.093], [6.557, 0.676, 25.009], [9.943, 0.334, 22.846], [9.984, 5.62, 22.808], [10.057, 9.805, 26.475], [1.309, 8.512, 26.106], [4.807, 9.763, 24.524], [1.309, 1.793, 24.718], [9.878, 6.722, 20.786], [3.215, 6.943, 21.195], [4.809, 4.514, 24.524], [6.558, 2.112, 26.535], [6.558, 9.803, 26.48], [4.808, 8.509, 26.108], [4.05, 8.82, 17.984], [8.307, 1.793, 24.718], [3.057, 0.676, 25.01], [3.141, 1.769, 21.124], [1.307, 7.042, 24.717], [6.543, 6.928, 21.155], [10.057, 5.927, 25.01], [4.809, 3.261, 26.107], [6.531, 6.855, 19.008], [8.755, 9.664, 14.63], [6.498, 5.939, 17.647], [10.413, 2.272, 19.259], [9.808, 7.736, 16.063], [5.714, 3.486, 14.53], [8.191, 5.582, 20.896], [1.266, 0.772, 21.16], [4.549, 6.527, 12.8], [4.948, 10.138, 18.935], [6.327, 5.074, 14.12], [10.269, 8.346, 22.214], [4.869, 2.868, 20.876], [3.978, 3.554, 14.476], [4.84, 8.213, 20.824], [7.508, 6.626, 16.506], [8.974, 3.535, 16.718], [1.068, 9.571, 17.748], [7.618, 2.903, 17.21], [8.834, 9.493, 17.615], [6.199, 3.103, 16.185], [1.983, 3.472, 20.366], [7.75, 8.278, 15.37], [0.096, 1.16, 15.746], [3.498, 7.21, 17.668], [9.17, 0.874, 14.745], [1.333, 3.599, 17.346], [6.251, 2.378, 13.556], [1.363, 10.152, 19.358], [9.462, 1.868, 13.305], [0.816, 3.657, 19.033], [7.909, 1.434, 18.374], [0.343, 7.953, 17.312], [6.889, 7.554, 14.044], [6.588, 9.634, 19.047], [8.28, 8.079, 20.77], [8.3, 10.321, 18.866], [8.161, 2.807, 20.936], [10.296, 7.349, 18.779], [3.086, 6.57, 19.114], [1.36, 2.415, 15.965], [1.951, 7.224, 16.826]]}, "structure_after_r2SCAN": {"cell_angstrom": [10.5, 10.5, 32.0], "elements": "O O Si O O O O O O Si Si Si Si O O Si O Si O O O Si Si O O Si O O Si O O O O Si O Si Si O O Si O O O O O O O O Si O O O Si O O O O Si Si Si Si O Si Si O O O O O Si O O Hf O O Hf O Hf Hf O O O Hf Hf O O Hf O Hf O Hf O O O Hf O Hf O O O O O Hf O O O O O O O O O O O O O O O O Hf O O Hf Hf O O O Hf O O Hf Hf O O O Hf O O Hf Hf O Hf Hf Hf O O V O O V O O O V O O O O O O O O V O O O V O V V O O V O V O V O O O V O O O V O", "tags": "110010010100100011101110111010101001111001101001011001010110000100111010212121212121211122222212111112212222111211112111111211222211222212212122111111111111111111111111111111111111111111", "positions_angstrom": [[4.667, 6.551, 16.948], [4.522, 8.53, 10.12], [0.344, 5.976, 6.391], [9.718, 9.804, 5.58], [4.337, 5.338, 10.356], [4.152, 6.838, 8.078], [7.251, 0.693, 5.464], [8.738, 4.088, 11.736], [0.529, 8.757, 7.698], [7.206, 10.316, 11.467], [0.458, 9.596, 9.07], [3.5, 6.407, 6.651], [6.081, 6.516, 13.123], [6.832, 5.11, 6.941], [0.654, 3.058, 8.123], [5.507, 4.121, 6.809], [6.94, 10.319, 9.904], [9.442, 8.219, 11.286], [8.058, 5.728, 9.294], [6.113, 8.684, 8.084], [2.697, 4.701, 12.365], [5.251, 4.039, 9.904], [7.952, 5.358, 10.901], [4.323, 5.068, 6.194], [0.368, 8.442, 12.128], [1.841, 8.41, 11.437], [4.581, 2.858, 10.772], [5.189, 3.599, 8.318], [0.657, 2.089, 9.416], [5.562, 2.706, 5.937], [6.86, 6.231, 11.798], [8.28, 10.356, 7.667], [3.8, 0.469, 10.626], [6.818, 10.139, 8.35], [4.544, 0.043, 5.548], [2.716, 3.465, 13.363], [3.515, 5.904, 11.615], [5.73, 9.931, 12.112], [9.666, 9.022, 9.871], [5.759, 1.071, 6.101], [3.595, 9.379, 7.698], [6.823, 4.666, 18.019], [2.059, 2.37, 10.129], [9.48, 6.137, 7.321], [2.334, 6.894, 11.181], [8.721, 3.647, 7.671], [3.735, 7.748, 5.689], [1.711, 9.186, 10.021], [0.486, 8.895, 6.064], [9.996, 2.16, 10.563], [9.154, 6.646, 11.255], [1.92, 6.02, 6.869], [4.563, 8.34, 8.502], [7.741, 1.337, 11.714], [1.916, 9.595, 5.619], [6.729, 4.171, 10.452], [0.292, 7.362, 5.495], [4.331, 9.624, 11.31], [3.32, 1.933, 11.006], [8.717, 0.44, 6.196], [3.476, 9.358, 6.07], [0.119, 4.393, 5.912], [10.071, 3.192, 6.906], [8.913, 2.479, 11.74], [9.642, 1.796, 6.194], [0.574, 0.648, 8.694], [3.082, 9.12, 12.25], [1.412, 3.439, 14.376], [2.861, 2.067, 12.585], [8.234, 5.179, 7.808], [8.249, 9.164, 11.94], [5.866, 0.78, 7.697], [6.395, 6.285, 24.949], [2.816, 3.527, 22.566], [4.646, 7.398, 24.658], [1.18, 4.836, 22.304], [6.393, 4.912, 26.421], [4.639, 4.652, 22.382], [1.147, 3.621, 26.049], [4.69, 0.709, 20.671], [2.897, 4.912, 26.42], [6.438, 8.762, 22.578], [8.146, 8.871, 26.045], [4.67, 9.88, 22.358], [1.148, 10.126, 24.462], [7.881, 0.663, 20.906], [6.341, 2.13, 21.319], [6.375, 3.524, 22.746], [2.894, 6.285, 24.946], [2.895, 10.162, 26.421], [9.896, 1.038, 24.945], [9.896, 4.914, 26.422], [2.896, 2.471, 26.476], [6.396, 7.721, 26.474], [1.191, 9.982, 22.365], [1.147, 4.876, 24.465], [8.178, 4.65, 22.35], [1.188, 6.526, 21.106], [7.956, 1.735, 15.682], [3.039, 0.821, 22.72], [4.947, 1.244, 18.027], [8.144, 4.876, 24.466], [8.146, 3.621, 26.048], [1.723, 9.248, 20.309], [9.896, 2.473, 26.473], [2.895, 7.721, 26.471], [4.646, 2.15, 24.658], [9.896, 7.724, 26.473], [9.876, 10.706, 19.631], [10.218, 5.301, 19.408], [2.538, 1.094, 19.144], [8.144, 10.126, 24.461], [6.509, 9.4, 15.968], [2.619, 1.88, 16.19], [2.858, 8.773, 22.586], [2.967, 6.04, 22.82], [8.145, 7.401, 24.657], [4.673, 6.048, 20.945], [6.428, 6.037, 22.802], [8.251, 9.716, 22.318], [10.107, 3.513, 22.229], [6.237, 0.816, 22.839], [9.618, 1.911, 21.036], [6.395, 1.035, 24.948], [9.785, 0.699, 22.793], [9.829, 5.987, 22.754], [9.895, 10.164, 26.414], [1.147, 8.871, 26.045], [4.645, 10.123, 24.464], [1.147, 2.153, 24.658], [9.731, 7.088, 20.686], [3.056, 7.32, 21.126], [4.647, 4.874, 24.463], [6.396, 2.471, 26.474], [6.396, 10.162, 26.42], [4.646, 8.869, 26.047], [3.928, 9.166, 17.933], [8.145, 2.152, 24.657], [2.895, 1.036, 24.949], [2.971, 2.149, 21.059], [1.145, 7.401, 24.656], [6.395, 7.295, 21.084], [9.895, 6.286, 24.949], [4.647, 3.62, 26.047], [6.397, 7.16, 18.967], [8.682, 9.93, 14.577], [6.384, 6.278, 17.571], [10.254, 2.643, 19.21], [9.723, 8.094, 16.023], [5.652, 3.7, 14.489], [8.045, 5.95, 20.836], [1.104, 1.148, 21.118], [4.505, 6.618, 12.74], [4.828, 10.458, 18.908], [6.246, 5.328, 14.239], [10.126, 8.719, 22.14], [4.703, 3.235, 20.835], [3.925, 3.721, 14.422], [4.684, 8.592, 20.752], [7.431, 6.982, 16.464], [8.844, 3.89, 16.61], [0.957, 9.918, 17.69], [7.531, 3.161, 17.096], [8.656, 9.902, 17.512], [6.071, 3.23, 16.139], [1.825, 3.857, 20.306], [7.629, 8.548, 15.281], [0.054, 1.407, 15.76], [3.399, 7.555, 17.598], [9.137, 1.108, 14.738], [1.212, 3.916, 17.304], [6.249, 2.694, 13.438], [1.21, 10.533, 19.287], [9.464, 2.029, 13.297], [0.664, 4.021, 18.96], [7.782, 1.792, 18.361], [0.276, 8.282, 17.244], [6.79, 7.775, 13.97], [6.466, 9.962, 19.016], [8.138, 8.451, 20.701], [8.162, 10.663, 18.809], [8.004, 3.18, 20.895], [10.174, 7.742, 18.725], [2.98, 6.927, 19.054], [1.294, 2.676, 15.941], [1.85, 7.545, 16.755]]}, "notes_on_the_results": {"note": "This is one small cell. Its step scatters from cell to cell by 0.6 to 1.2 V, depending on the layer, so only the mean of many is a prediction. A state's shares are as the DFT code divides it among the atoms, and another division would give other shares. In 27 of the 111 cells in the mean, cutting 3 bonds or fewer would part the two films. The other 84 have a mean shift of −0.61 ± 0.08 V."}, "run_times": ["melt and quench of 2 cells with the learned potential PET-MAD, 64 runs (186 atoms): 2,496 to 8,073 s each on 4 vCPUs (AMD EPYC, Intel Xeon).", "r²SCAN relaxation, 127 runs (186 atoms): 136 to 1,476 s each on 16 vCPUs (AMD EPYC, Intel Xeon).", "HSE06 single point, 4 runs (186 atoms): 783 to 1,793 s each on 16 vCPUs (AMD EPYC, Intel Xeon)."]}